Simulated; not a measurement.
{"formula": "NiS", "space_group": "P6_3/mmc", "property": "relaxed structure and ground state", "method": {"name": "OFR2", "program": "VASP 6.6.1", "in_general": "The crystal is relaxed with density functional theory in VASP, a plane-wave PAW code, using OFR2, a meta-GGA functional that takes the density's Laplacian in place of the orbitals' kinetic energy, with spin. DFT starts from a learned potential's guess (PET-MAD or PET-OMat) where that lies near the starting structure, and from the starting structure too where the guess goes far. A few collinear magnetic orders are tried wherever a moment survives, and the relaxation keeps the starting symmetry unless such an order lowers it. All this is at 0 K, for perfectly ordered crystals, without zero-point energy, spin–orbit coupling, a Hubbard U or long-range dispersion forces. VASP gives the energies, forces and stresses, and our own optimiser moves the atoms and the cell, with the stress corrected for the finite cutoff. In our tests 14 of 17 magnets with up to four atoms gave a result, for 4 to 38 core-hours each, and most larger ones hadn't after three hours on 16 CPUs. Its stress missed its energy's slope by enough to move the volumes of elemental H, Mn and Fe by 4 to 5%, and its forces on Zr were noisy by up to 0.08 eV/Å. Two elements that it doesn't take here converged in it to energies that seem too low by over 0.1 eV per atom, and a compound could do the same.", "caveats": ["In our tests this functional took one or more elements, which it isn't run on, to energies that seem too low by over 0.1 eV per atom. A compound could do the same."]}, "structure": {"cell": {"a": 3.415, "c": 5.154}, "sites": [["Ni", "2a", 0, 0, 0], ["S", "2c", "1/3", "2/3", 0.25]], "relaxed_in": "OFR2", "starting_structure": "a measured one from the Crystallography Open Database", "before_relaxation": {"space_group": "P6_3/mmc", "cell": {"a": 3.439, "c": 5.351}, "sites": [["Ni", "2a", 0, 0, 0], ["S", "2c", "1/3", "2/3", 0.25]]}}, "values": {"volume_Å3_per_atom": 13.01, "density_g_per_cm3": 5.79, "formation_energy_eV_per_atom": -0.342, "band_gap_eV": 0.0, "magnetic_order": "none"}, "measured": ["Measured at 300 K: a = 3.439 Å and c = 5.351 Å (Trahan et al., Physical Review B, 1970; COD 9009240). The relaxed volume is 5.0% smaller."], "notes_on_the_results": {"notes": ["Relaxed NiS: space group P6_3/mmc, 4 atoms in the primitive cell, 13.01 Å³ per atom, 5.79 g/cm³", "Neighbours: Ni has 6 S at 2.36 Å and 2 Ni at 2.58 Å [NiS₆ octahedron]. S has 6 Ni at 2.36 Å.", "Formation energy: −0.342 eV per atom, from ferromagnetic fcc Ni (space group Fm-3m) and orthorhombic S₈ (space group Fddd).", "Magnetism: no moments. No lower state came from starting with parallel or opposed spins.", "Band gap (OFR2): none, so it is a metal. The density of states at the Fermi level, averaged over about 0.1 eV, is 0.61 per eV per atom."]}, "run_times": {"this_calculation": ["VASP, OFR2 single point, 8 runs (light settings): from 30 s (4 atoms, 600 k-points) to 1.8 min (8 atoms, 243 k-points, spin-polarised) on 4 vCPUs, summing to 10 min.", "VASP, OFR2 single point, 3 runs (8 atoms, 300 k-points, spin-polarised, light settings): 2.3 to 3.1 min each on 16 vCPUs (AMD EPYC), summing to 7.8 min.", "The learned potential PET-OMat, finite-difference Hessian to precondition DFT's relaxation, 2 runs (4 atoms): 10 to 11 s each on 4 vCPUs (AMD EPYC).", "VASP, OFR2 relaxation (4 atoms, 486 k-points, 5 steps): 2.1 min on 4 vCPUs (Intel Xeon).", "VASP, OFR2 relaxation (4 atoms, 2,816 k-points, 4 steps): 3.2 min on 16 vCPUs (AMD EPYC).", "VASP, OFR2 single point with band energies (4 atoms, 1,152 k-points, bands at 174 k-points): 1.8 min on 16 vCPUs (AMD EPYC).", "Together these used 4.3 vCPU-hours."]}}